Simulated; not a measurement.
{"series": "Films of YNi2Si2 (ThCr2Si2 type) with diffuse faces", "what_changes": "the face and the current's direction", "about": "These values are gathered from the members' own records, and the series may have further members that aren't given here. A pair of members is compared in the methods that have both. The methods disagree on it if two put it in opposite orders, each by more than any stated margin, and it's otherwise too close to tell if one is within that margin. Signs are counted likewise. A percentage is null where the mean size is within the margin. Agreement between methods doesn't show that they're right.", "quantities": [{"quantity": "the resistivity at 10 nm and 295 K, in µΩ cm", "methods_and_checks": ["Plane-wave PAW DFT, on perfect crystals, each at its functional's own 0 K lattice. Each film or square line is a flawless single crystal at 295 K, with the bulk's bands, and with walls that are assumed to scatter every electron diffusely. Grain boundaries, liners, surface states and confinement are left out, so the narrowest widths only show that model's limit. It's solved in the relaxation-time approximation, in which each state takes the transport time of the nearest patch of the Fermi surface in the bulk's full Boltzmann solution for scattering by phonons. A mean is over 192 evenly spread orientations, as for long grains in series. This model passed its lab check on elemental metals' films. With diffuse faces the main method differed from 16 measured rises in resistivity of thin single-crystal films, of 6 elemental metals and nearly all from one laboratory, by 39% on average (12 too low), where our limit for passing is 50%, and gave about half of the one magnet's. It differed from 12 less certain values by a factor of 1.5 on average. An earlier study of this model missed a stricter limit on more films. Lines are unchecked. No compound has a firm check. The indices count a conventional cell whose a, b and c are 3.95, 3.95 and 9.49 Å."], "members": [{"member": "(001), with the current along [100]", "r²SCAN": 27.3, "PBEsol": 26.8, "RPBE": 28.6, "r²SCAN with spin–orbit coupling": 27.5}, {"member": "(001), with the current at right angles to [100]", "r²SCAN": 27.3, "PBEsol": 26.8, "RPBE": 28.6, "r²SCAN with spin–orbit coupling": 27.5}, {"member": "(100), with the current along [010]", "r²SCAN": 27.5, "PBEsol": 27.0, "RPBE": 28.7, "r²SCAN with spin–orbit coupling": 27.6}, {"member": "(100), with the current at right angles to [010]", "r²SCAN": 14.8, "PBEsol": 14.5, "RPBE": 15.1, "r²SCAN with spin–orbit coupling": 15.0}, {"member": "(110), with the current along [1-11]", "r²SCAN": 17.7, "PBEsol": 17.4, "RPBE": 18.2, "r²SCAN with spin–orbit coupling": 17.9}, {"member": "(110), with the current at right angles to [1-11]", "r²SCAN": 23.1, "PBEsol": 22.7, "RPBE": 24.1, "r²SCAN with spin–orbit coupling": 23.2}, {"member": "(101), with the current along [010]", "r²SCAN": 27.9, "PBEsol": 27.3, "RPBE": 29.1, "r²SCAN with spin–orbit coupling": 28.0}, {"member": "(101), with the current at right angles to [010]", "r²SCAN": 17.3, "PBEsol": 16.9, "RPBE": 17.7, "r²SCAN with spin–orbit coupling": 17.5}, {"member": "(111), with the current along [1-10]", "r²SCAN": 26.0, "PBEsol": 25.6, "RPBE": 27.3, "r²SCAN with spin–orbit coupling": 26.2}, {"member": "(111), with the current at right angles to [1-10]", "r²SCAN": 16.2, "PBEsol": 15.9, "RPBE": 16.5, "r²SCAN with spin–orbit coupling": 16.4}], "agreement": {"margin": 0.2, "all methods": {"on_each_member's_sign": {"agree": 10, "disagree": 0}, "on_each_pair's_order": {"agree": 42, "disagree": 0, "too_close_to_tell": 3}}, "PBEsol against r²SCAN": {"on_each_member's_sign": {"agree": 10, "disagree": 0}, "on_each_pair's_order": {"agree": 42, "disagree": 0, "too_close_to_tell": 3}, "mean_difference": -0.42, "mean_absolute_difference_as_percent_of_the_mean_size": 1.9, "mean_absolute_difference_in_changes_between_members_as_percent_of_their_mean_size": 1.9}, "RPBE against r²SCAN": {"on_each_member's_sign": {"agree": 10, "disagree": 0}, "on_each_pair's_order": {"agree": 42, "disagree": 0, "too_close_to_tell": 3}, "mean_difference": 0.88, "mean_absolute_difference_as_percent_of_the_mean_size": 3.9, "mean_absolute_difference_in_changes_between_members_as_percent_of_their_mean_size": 8.2}, "r²SCAN with spin–orbit coupling against r²SCAN": {"on_each_member's_sign": {"agree": 10, "disagree": 0}, "on_each_pair's_order": {"agree": 42, "disagree": 0, "too_close_to_tell": 3}, "mean_difference": 0.17, "mean_absolute_difference_as_percent_of_the_mean_size": 0.8, "mean_absolute_difference_in_changes_between_members_as_percent_of_their_mean_size": 0.8}}}]}